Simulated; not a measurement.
{"formula": "Pr3MoO7", "space_group": "P2_12_12_1", "property": "electric field gradients and quadrupole couplings", "method": {"name": "r²SCAN+U (U = 2.7 eV on Mo)", "program": "our DFT code", "known_error": "In our tests on 74 crystals, none a known magnet or with a U, 83 quadrupole couplings lay typically 10% from the measured ones, but small ones can be far off, and in four salts with nearly degenerate d orbitals Fe's Mössbauer splittings were mostly 1.6 to 3 times too large."}, "notes": ["The gradients are for atoms at rest. Vzz is the tensor's principal value of largest size. A coupling is the size of eQVzz/h, for the isotope's tabulated quadrupole moment Q (Stone, IAEA, INDC(NDS)-0833, 2021). A site's number counts its element's sites in the structure's order.", "The gradients are those of the magnetic state, whose order, uneven filling of the orbitals or slight distortion can give a site a gradient or an asymmetry that the structure's symmetry forbids. Where it makes a site's atoms differ, the largest is given. An NQR line leaves out the hyperfine field of that order, which would split it.", "Any hyperfine field from the 4f moments of Pr is left out.", "The remaining notes are on the crystal's structure and ground state.", "Pr is calculated as trivalent, with its 4f electrons held in the core, so their moment and levels are left out. Its PAW file is pslibrary's, regenerated with an added f projector that was set by agreement with VASP.", "Pr's filled 4f level can really lie above the anions' bands, and narrow the gap greatly.", "The gap in r²SCAN+U may be too narrow, but a U on Mo or W can also open a gap in a crystal that is really a metal.", "r²SCAN+U can choose the wrong magnetic order, or give one to a crystal that really has none.", "A U can give moments to a compound with one d electron that really has none, as it does the metal SrVO₃, and VO₂, whose ions really pair."], "caution": "Some of these results are doubtful; see the notes after them.", "structure": {"cell": {"a": 7.682, "b": 7.649, "c": 10.978}, "sites": [["Pr", "4a", 0.0403, 0.0126, 0.2454], ["Pr", "4a", 0.1926, 0.2541, 0.5209], ["Pr", "4a", 0.2061, 0.2454, 0.9657], ["Mo", "4a", 0.0042, 0.5004, 0.7496], ["O", "4a", 0.0068, 0.7648, 0.3826], ["O", "4a", 0.038, 0.7488, 0.118], ["O", "4a", 0.082, 0.2556, 0.7438], ["O", "4a", 0.1252, 0.5544, 0.6088], ["O", "4a", 0.1759, 0.9642, 0.6284], ["O", "4a", 0.1877, 0.5344, 0.8721], ["O", "4a", 0.2086, 0.9604, 0.8719]], "relaxed_in": "r²SCAN+U (U = 2.7 eV on Mo)", "starting_structure": "a measured one from the Crystallography Open Database"}, "values": {"sites": {"Pr1": {"Vzz_1e21_V_per_m2": null}, "Pr2": {"Vzz_1e21_V_per_m2": null}, "Pr3": {"Vzz_1e21_V_per_m2": null}, "Mo": {"Vzz_1e21_V_per_m2": -3.22, "asymmetry": 0.36, "isotope": "95Mo", "quadrupole_coupling_size_MHz": 1.71, "highest_NQR_line_MHz": 0.502}, "O1": {"Vzz_1e21_V_per_m2": 1.2, "asymmetry": 0.95, "Vzz_axis": "at 82° to its shortest bond (to Pr)", "isotope": "17O", "quadrupole_coupling_size_MHz": 0.74, "highest_NQR_line_MHz": 0.197}, "O2": {"Vzz_1e21_V_per_m2": 2.09, "asymmetry": 0.69, "Vzz_axis": "at 84° to its shortest bond (to Pr)", "isotope": "17O", "quadrupole_coupling_size_MHz": 1.29, "highest_NQR_line_MHz": 0.36}, "O3": {"Vzz_1e21_V_per_m2": -4.27, "asymmetry": 0.84, "Vzz_axis": "at 75° to its shortest bond (to Mo)", "isotope": "17O", "quadrupole_coupling_size_MHz": 2.64, "highest_NQR_line_MHz": 0.717}, "O4": {"Vzz_1e21_V_per_m2": -2.22, "asymmetry": 0.73, "Vzz_axis": "at 47° to its shortest bond (to Mo)", "isotope": "17O", "quadrupole_coupling_size_MHz": 1.38, "highest_NQR_line_MHz": 0.381}, "O5": {"Vzz_1e21_V_per_m2": 1.14, "asymmetry": 0.44, "Vzz_axis": "at 30° to its shortest bond (to Mo)", "isotope": "17O", "quadrupole_coupling_size_MHz": 0.705, "highest_NQR_line_MHz": 0.204}, "O6": {"Vzz_1e21_V_per_m2": -3.99, "asymmetry": 0.57, "Vzz_axis": "at 87° to its shortest bond (to Mo)", "isotope": "17O", "quadrupole_coupling_size_MHz": 2.47, "highest_NQR_line_MHz": 0.701}, "O7": {"Vzz_1e21_V_per_m2": 3.32, "asymmetry": 0.41, "Vzz_axis": "towards a neighbouring Mo", "isotope": "17O", "quadrupole_coupling_size_MHz": 2.05, "highest_NQR_line_MHz": 0.598}}}, "ground_state": {"method": "r²SCAN+U", "program": "our DFT code", "energy_above_hull_meV_per_atom": 0, "magnetic_order_without_4f_moments": "antiferromagnetic"}, "notes_on_the_results": {"notes": ["In 10²¹ V/m², Vzz comes out as +20.2 (asymmetry 0.72) at Pr1, −19.3 (asymmetry 0.30) at Pr2 and +15.3 (asymmetry 0.97) at Pr3. That isn't given as a value, since the 4f electrons are frozen as a round shell, which leaves out their own gradient.", "By Löwdin's projections, O3's p orbital along the axis of Vzz holds 1.74 electrons, and the two across it 1.62 each on average; O6's p orbital along the axis of Vzz holds 1.71 electrons, and the two across it 1.63 each on average; O7's p orbital along the axis of Vzz holds 1.62 electrons, and the two across it 1.69 each on average. These counts move charge from anions to cations, so they compare only between sites with like neighbours, and to about 0.03 electron. In our tests an imbalance of under 0.2 electron followed the gradient poorly.", "Where the asymmetry is near 1, Vzz's sign and axis say little.", "The remaining notes are on the crystal's structure and ground state.", "The electrons with a U may settle in several states, and this is the lowest that a search found in this cell."]}, "run_times": {"this_property": ["Our DFT code, r²SCAN+U single point with electric field gradients (44 atoms, 72 k-points, spin-polarised): 3.8 min on 16 vCPUs (AMD EPYC).", "Our DFT code, r²SCAN+U single point (44 atoms, 72 k-points, spin-polarised): 5.5 min on 16 vCPUs (AMD EPYC).", "Together these used 2.5 vCPU-hours."]}}